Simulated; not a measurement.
{"material": "amorphous Si₆₈Ca₂₆B₆ oxynitride with 45% N", "nominal_atomic_percent": {"B": 2.5, "Ca": 10.85, "N": 26.22, "O": 32.04, "Si": 28.38}, "how_its_cells_were_made": "The learned potential PET-MAD-S 1.6 cooled 6 melts of about 101 atoms (starting temperature 3800 to 4400 K) at 100 to 120 K/ps, with its pressure corrected to DFT's, to 45% of their starting temperature, and then to 300 K in a few ps. VASP, in r²SCAN+rVV10 without spin, then relaxed each glass's atoms and volume at 0 K. Springs kept the hot anions from pairing. So fast a quench leaves more disorder than a real glass has, and the composition may really crystallise or unmix.", "caution": "Some of these results are doubtful; see the notes after them.", "cell": "Number 4 of 6. One cell's values scatter about the glass's.", "atoms_in_the_cell": {"B": 2, "Ca": 11, "N": 26, "O": 33, "Si": 29}, "structure": {"method": "A learned potential's quench, last relaxed in r²SCAN+rVV10 by our DFT code.", "cubic_cell_side_angstrom": 10.839, "positions_angstrom": {"B": [[8.36, 2.93, 6.19], [0.26, 9.61, 8.86]], "Ca": [[0.77, 6.88, 7.34], [9.04, 0.34, 7.22], [5.93, 10.42, 3.6], [7.72, 4.88, 0.73], [7.96, 5.89, 4.11], [4.66, 0.26, 6.81], [4.05, 4.08, 0.89], [8.93, 7.19, 9.59], [2.23, 0.78, 9.67], [0.03, 3.31, 7.84], [0.8, 7.18, 3.8]], "N": [[2.25, 0.65, 3.57], [10.75, 9.68, 3.92], [6.62, 0.44, 8.14], [0.39, 10.0, 7.63], [0.13, 9.24, 10.15], [2.59, 2.02, 0.96], [5.43, 6.0, 10.82], [5.86, 5.58, 7.89], [9.08, 8.39, 0.97], [5.57, 4.71, 5.05], [0.4, 4.89, 3.89], [0.54, 6.51, 9.94], [4.15, 10.54, 1.53], [7.1, 1.41, 2.7], [2.79, 8.51, 0.02], [2.1, 8.41, 5.99], [6.17, 1.06, 10.83], [4.35, 6.92, 5.16], [2.65, 8.7, 3.33], [4.24, 1.88, 5.08], [3.09, 9.8, 8.33], [7.09, 6.98, 5.83], [8.64, 3.82, 3.23], [3.09, 4.42, 4.5], [7.04, 6.88, 2.09], [5.38, 9.41, 9.92]], "O": [[2.04, 2.69, 8.58], [9.39, 7.41, 7.47], [4.57, 9.61, 5.17], [9.46, 1.63, 8.96], [4.67, 8.06, 1.8], [7.46, 2.33, 5.27], [6.68, 9.66, 1.45], [10.07, 5.1, 1.39], [8.31, 9.77, 9.66], [0.18, 2.57, 10.6], [3.82, 4.53, 9.41], [3.99, 3.71, 7.0], [7.96, 4.05, 6.89], [1.65, 10.23, 1.64], [6.1, 3.45, 1.26], [8.62, 9.34, 5.85], [9.54, 2.34, 6.33], [7.06, 8.58, 7.89], [8.0, 9.16, 3.41], [4.39, 1.88, 8.89], [1.07, 4.9, 6.49], [0.18, 2.76, 2.28], [3.96, 7.21, 8.78], [9.67, 0.4, 0.55], [2.35, 0.37, 6.26], [6.62, 3.12, 8.97], [4.55, 5.67, 2.53], [9.58, 7.35, 4.46], [1.0, 7.14, 1.43], [1.64, 4.5, 0.81], [1.47, 2.6, 5.34], [8.22, 5.12, 9.33], [8.37, 2.6, 0.45]], "Si": [[6.04, 1.63, 9.19], [3.82, 8.73, 9.42], [7.18, 4.5, 8.26], [9.42, 9.72, 0.08], [6.79, 9.79, 8.92], [7.76, 2.52, 3.69], [5.55, 10.37, 0.52], [10.25, 4.1, 2.84], [2.01, 9.76, 6.99], [7.73, 8.42, 1.94], [5.47, 6.69, 1.51], [2.6, 1.44, 5.02], [3.49, 8.42, 4.96], [2.77, 0.69, 1.94], [9.57, 1.79, 10.53], [6.92, 2.08, 1.16], [1.45, 4.24, 5.04], [1.18, 7.91, 10.76], [9.34, 8.94, 4.37], [3.31, 8.94, 1.69], [1.17, 2.92, 1.02], [0.55, 5.73, 0.63], [4.32, 3.51, 5.41], [1.38, 10.01, 3.34], [4.83, 5.9, 9.26], [3.51, 3.25, 8.43], [4.3, 5.56, 4.15], [8.07, 7.97, 6.7], [5.72, 6.14, 6.16]]}}, "density": {"method": "The volume that VASP's r²SCAN+rVV10 gave after the learned potential's quench.", "known_error": "It was 4% from the measured density (root mean square) in 45 oxide glasses and dense films.", "g_per_cm3": 2.83}, "thermal_conductivity": {"method": "Calculated by the harmonic theory of Allen and Feldman, in r²SCAN+rVV10 without spin, by our plane-wave PAW DFT code. That relaxed the cell's atoms again at its volume, to 0.003 eV/Å, and found its force constants by perturbation theory, at 500 eV and Γ. They were interpolated to 4×4×4 wavevectors, with the long-ranged forces of the Born charges. A mode's diffusivity sums its couplings to the others by the heat flux, and we gave that sum's delta function a Gaussian's standard deviation of 1.5 meV, which is four spacings of the lower half of the modes. The modes have Bose–Einstein statistics, and the structure is frozen at every temperature. Anharmonicity, the long free paths of sound waves, any electrons' heat and a film's interfaces are left out.", "known_error": "It usually reads low, and it failed its check on films. For about 55 bulk oxide glasses at room temperature, it gave a median 0.8 of the measured value, and 0.65 to 1.1 for eight in ten. About a quarter of those were measured as diffusivities, which we multiplied by our own heat capacities. For 19 oxide and nitride films the median was 0.8 too, but that range was 0.5 to 1.6, and it predicted the changes between one laboratory's films no better than assuming none. In–Zn and In–Ga–Zn oxides read 0.45 to 0.75, and no oxide of Hf or Zr could be checked. Other temperatures are nearly unchecked, and the cold values can be much lower still, as Si₃N₄'s was at 100 K.", "at_300_k_w_per_m_k": 1.01, "along_x_y_and_z_at_300_k_w_per_m_k": [0.946, 1.08, 1.02], "by_temperature_w_per_m_k": {"100 K": 0.47, "150 K": 0.681, "200 K": 0.829, "250 K": 0.936, "300 K": 1.01, "400 K": 1.12, "500 K": 1.18, "600 K": 1.22}}, "dielectric_response": {"method": "Perturbation theory in r²SCAN+rVV10 by our DFT code, on a shifted 2×2×2 mesh, with the ions' part from the harmonic modes at Γ. One soft mode can dominate that part in a cell.", "known_error": "These weren't themselves checked against measurements. In 356 oxide cells both constants were a median 2% above those of a method in VASP, whose static constant erred by about 25% against measured oxides. That one was 1.6 to 1.8 times too high for five of nine films with much La or Zr, and only 0.4 to 0.6 of the four highest measured constants, those of Nb₂O₅, SrTa₂O₆, LaLuO₃ and a bismuth borate.", "electronic_dielectric_constant": 3.2, "static_dielectric_constant": 8.27, "mean_born_charges_e": {"B": 1.81, "Ca": 2.38, "N": -2.22, "O": -1.94, "Si": 3.17}}, "notes_on_the_results": {"caution": ["In this cell, as last relaxed in r²SCAN+rVV10 by our DFT code, boron has only two neighbours within 2 Å at 1 of 2 sites. The learned potential's fast quench often leaves such atoms, which a real glass needn't have. In r²SCAN+rVV10, cells with them typically have a harmonic mode at 1,800 to 2,100 cm⁻¹, which cells without them lack."]}, "run_times": ["r²SCAN+rVV10 relaxation, perturbation theory with a field and Allen–Feldman sums in our DFT code (101 atoms): 487 s on 16 vCPUs (AMD EPYC)."]}